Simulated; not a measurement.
{"formula": "Ba4Sn5Ge2", "space_group": "P2/m", "property": "Mössbauer parameters", "of": {"nucleus": "119Sn"}, "method": {"name": "r²SCAN", "program": "dft", "known_error": "In our tests its isomer shifts missed 27 measured ones by 0.12 mm/s on average, and its splittings were typically a quarter off, and too large for tin(II)."}, "notes": ["The parameters are for atoms at rest. Velocities are for the γ ray of 23.87 keV. The splitting has the sign of eQVzz, for the excited level's tabulated quadrupole moment Q of −132 mb (Stone, IAEA, INDC(NDS)-0833, 2021). A site's number counts its element's sites in the structure's order.", "The isomer shift is against CaSnO₃ or SnO₂, from the density at the nucleus by a straight line that is fitted to the measured shifts of 27 sites. How well it ranks similar crystals hasn't been tested.", "Spin–orbit coupling is left out, which can move the gradients at and beside Sn. In our tests it moved some heavy elements' by next to nothing, and Bi's in Bi₂Se₃ by over half."], "structure": {"cell": {"a": 7.97, "b": 5.215, "c": 9.018, "beta": 90.83}, "sites": [["Ba", "2m", 0.2458, 0, 0.3786], ["Ba", "2m", 0.2792, 0, 0.8634], ["Sn", "1b", 0, 0.5, 0], ["Sn", "2n", 0.0815, 0.5, 0.6479], ["Sn", "2n", 0.3816, 0.5, 0.1251], ["Ge", "2n", 0.4226, 0.5, 0.6196]], "relaxed_in": "r²SCAN", "starting_structure": "a calculated one from the Alexandria database"}, "values": {"sites": {"Sn1": {"isomer_shift_mm_per_s": 2.68, "quadrupole_splitting_mm_per_s": 2.53, "Vzz_1e21_V_per_m2": -28.0, "asymmetry": 0.77, "Vzz_axis": "along b"}, "Sn2": {"isomer_shift_mm_per_s": 2.26, "quadrupole_splitting_mm_per_s": 1.52, "Vzz_1e21_V_per_m2": -18.0, "asymmetry": 0.37, "Vzz_axis": "along b"}, "Sn3": {"isomer_shift_mm_per_s": 2.21, "quadrupole_splitting_mm_per_s": 1.68, "Vzz_1e21_V_per_m2": -19.6, "asymmetry": 0.43, "Vzz_axis": "along b"}}, "mean_isomer_shift_mm_per_s": 2.32}, "ground_state": {"method": "r²SCAN", "program": "dft", "energy_above_hull_meV_per_atom": 74, "magnetic_order": "none"}, "notes_on_the_results": {"notes": ["By Löwdin's projections, Sn1's valence shell holds 1.58 s and 2.54 p electrons, of which the p orbital along the axis of Vzz holds 1.11 electrons, and the two across it 0.72 each on average; Sn2's valence shell holds 1.43 s and 2.71 p electrons, of which the p orbital along the axis of Vzz holds 1.09 electrons, and the two across it 0.81 each on average; Sn3's valence shell holds 1.42 s and 2.73 p electrons, of which the p orbital along the axis of Vzz holds 1.11 electrons, and the two across it 0.81 each on average. These counts move charge from anions to cations, so they compare only between sites with like neighbours, and to about 0.03 electron. In our tests such counts followed large changes of a gradient, but not always those of about 10%. In a few test crystals an s electron was worth about +3.6 mm/s of shift, and a p electron −0.4."]}, "run_times": {"this_property": ["r²SCAN single point with electric field gradients, 2 runs (11 atoms): 18 s (240 k-points) and 31 s (504 k-points) on 16 vCPUs (AMD EPYC).", "r²SCAN single point (11 atoms, 240 k-points): 25 s on 16 vCPUs (AMD EPYC).", "Together these used 20 vCPU-minutes."]}}